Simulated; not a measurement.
{"formula": "BaCuScSeS2", "space_group": "Cmcm", "property": "surface energy and band edges", "of": {"face": "(1 0 0)", "termination": "BaCuScSeS2, with BaCuScSeS2 at 1.97 Å beneath it as cut"}, "method": {"name": "r²SCAN on a slab, with HSE06 for the band edges that are marked so", "program": "dft", "known_error": "In our tests on ten faces, ionisation energies were on average 0.4 eV off in HSE06 and 0.8 in r²SCAN, and up to 1.1 and 1.7 too low (MgO), and seven faces' affinities 0.3 and 0.4 eV off on average, and up to 0.9 and 1.2; the surface energy is untested."}, "notes": ["The band edges are the crystal's own, and leave out the face's states in the gap.", "The cut breaks 5.8 Ba–S (3.23 Å), 5.8 Sc–S (2.66 Å), 2.9 Ba–Se (3.21 Å) and 2.9 Cu–Se (2.44 Å) bonds per nm², besides 5.8 Cu–Sc (3.23 Å) contacts, for the two new faces together.", "The slab is bare and stoichiometric. A learned potential (PET-OMat) chose its cut and starting positions, from which r²SCAN relaxed it, with its middle held. A reconstruction may have been missed.", "The remaining notes are on the crystal's structure and ground state.", "r²SCAN puts Cu's and Ag's filled d levels too high, so such a compound's gap is typically 0.6 to 1.1 eV too narrow, and can close."], "values": {"surface_energy_J_per_m2": 0.73, "ionisation_energy_eV": 3.92, "electron_affinity_eV": 2.95, "ionisation_energy_hse06_eV": 4.33, "electron_affinity_hse06_eV": 2.72, "gap_at_face_eV": 0.75, "filled_surface_states_above_valence_top_eV": 0.12, "empty_surface_states_below_conduction_bottom_eV": 0.11, "tensile_surface_stress_averaged_over_directions_N_per_m": 0.9, "outer_atoms_move_out_from_slab_middle_A": {"Ba": 0.15, "Cu": -0.22, "Sc": -0.5, "Se": 0.36, "S": -0.09}}, "structure": {"cell": {"a": 3.945, "b": 13.688, "c": 10.054}, "sites": [["Ba", "4c", 0, 0.2446, 0.25], ["Cu", "4c", 0, 0.5342, 0.25], ["Sc", "4a", 0, 0, 0], ["Se", "4c", 0, 0.9292, 0.25], ["S", "8f", 0, 0.3768, 0.5571]], "relaxed_in": "r²SCAN", "starting_structure": "a calculated one from the Open Quantum Materials Database", "slab": {"atoms": 108, "thickness_A": 17.8, "surface_cell": {"a": 10.05, "b": 13.69, "gamma": 90.0}}}, "ground_state": {"method": "r²SCAN", "program": "dft", "energy_above_hull_meV_per_atom": 27, "magnetic_order": "none"}, "run_times": {"this_property": ["The learned potential PET-OMat, first guess at the structure, which DFT may not use (12 atoms): 13 s on 4 vCPUs (AMD EPYC).", "The learned potential PET-OMat, screening and relaxations of candidate slabs, 3 runs (at most 128 atoms): from 54 s (1 face) to 4.2 min (13 faces) on 16 vCPUs, summing to 6.2 min.", "r²SCAN relaxation in a fixed cell, 6 runs (cell with vacuum): from 30 s (48 atoms, 9 k-points, 5 steps) to 96 s (60 atoms, 12 k-points, 5 steps) on 16 vCPUs, summing to 6.1 min.", "r²SCAN single point, 8 runs (cell with vacuum): from 16 s (48 atoms, 4 k-points) to 2.4 min (72 atoms, 12 k-points) on 16 vCPUs, summing to 6.8 min.", "r²SCAN single point, 4 runs: from 14 s to 26 s (both of those: 12 atoms, 144 k-points) on 4 vCPUs (AMD EPYC), summing to 76 s.", "r²SCAN single point with band energies, 3 runs (cell with vacuum): from 79 s (72 atoms, 12 k-points, bands at 12 k-points) to 3.4 min (60 atoms, 16 k-points, bands at 21 k-points) on 16 vCPUs, summing to 7.4 min.", "r²SCAN single point with band energies, 2 runs (12 atoms, bands at 1 k-point): 9 s (81 k-points) and 9 s (96 k-points) on 4 vCPUs (AMD EPYC).", "HSE06 single point with band energies (12 atoms, 81 k-points, bands at 1 k-point): 19 s on 16 vCPUs (AMD EPYC).", "HSE06 single point, 3 runs (cell with vacuum): from 83 s (36 atoms, 5 k-points) to 5.2 min (72 atoms, 4 k-points) on 16 vCPUs, summing to 8.9 min.", "Together these used 9.7 vCPU-hours.", "These runs were for 3 cuts of its faces together."]}}